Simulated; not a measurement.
{"formula": "C9H12BrN3O4S", "space_group": "P-1", "property": "band gap", "method": {"name": "HSE06, without phonons or spin–orbit coupling, but for the values that name the coupling", "program": "dft", "known_error": ""}, "notes": ["Coordinates of k are in the reciprocal axes of the conventional cell."], "structure": {"cell": {"a": 6.293, "b": 9.404, "c": 10.718, "alpha": 91.22, "beta": 102.76, "gamma": 107.41}, "sites": [["C", "2i", 0.0429, 0.1571, 0.4104], ["C", "2i", 0.1039, 0.6565, 0.6308], ["C", "2i", 0.1614, 0.9625, 0.9052], ["C", "2i", 0.1769, 0.7316, 0.5312], ["C", "2i", 0.2304, 0.3367, 0.8343], ["C", "2i", 0.2634, 0.7365, 0.964], ["C", "2i", 0.3303, 0.693, 0.4667], ["C", "2i", 0.4295, 0.7558, 0.3736], ["C", "2i", 0.4225, 0.316, 0.6755], ["H", "2i", 0.0177, 1.0044, 0.8701], ["H", "2i", 0.0691, 0.3289, 0.7667], ["H", "2i", 0.1403, 0.082, 0.4013], ["H", "2i", 0.1395, 0.5614, 0.6744], ["H", "2i", 0.1921, 0.622, 0.9855], ["H", "2i", 0.1969, 0.2814, 0.9193], ["H", "2i", 0.2554, 1.0193, 1.0001], ["H", "2i", 0.2752, 0.9859, 0.8392], ["H", "2i", 0.3333, 0.4538, 0.8602], ["H", "2i", 0.3673, 0.7409, 0.8935], ["H", "2i", 0.3704, 0.8021, 0.0528], ["H", "2i", 0.3766, 0.5951, 0.499], ["O", "2i", 0.1744, 0.4505, 0.1741], ["O", "2i", 0.3118, 0.2281, 0.2137], ["O", "2i", 0.3568, 0.2585, 0.7791], ["O", "2i", 0.3683, 0.4202, 0.6284], ["N", "2i", 0.0385, 0.2732, 0.3328], ["N", "2i", 0.0782, 0.8017, 0.919], ["N", "2i", 0.0817, 0.8465, 0.5072], ["S", "2i", 0.1341, 0.2965, 0.1956], ["Br", "2i", 0.3875, 0.9306, 0.3012]], "relaxed_in": "r²SCAN+rVV10", "starting_structure": "a measured one from the Crystallography Open Database"}, "values": {"band_gap_eV": 3.52, "gap_type": "indirect", "valence_top_at": "Γ", "conduction_bottom_at": "zone-boundary point k = (0.5, 0, −0.5)", "least_direct_gap_eV": 3.58, "least_direct_gap_at": "zone-boundary point k = (0, 0.5, −0.5)", "band_gap_with_spin_orbit_eV": 3.52}, "ground_state": {"method": "r²SCAN+rVV10", "program": "dft", "energy_above_hull_meV_per_atom": 321, "band_gap_eV": 2.79, "magnetic_order": "none"}, "notes_on_the_results": {"notes": ["Spin–orbit coupling doesn't change the gap in r²SCAN on this structure, and so is taken not to change HSE06's.", "The remaining notes are on the crystal's structure and ground state.", "Its volume ends 7% smaller than in the measured structure from which it began. The calculation leaves out thermal and zero-point expansion."]}, "run_times": {"this_property": ["HSE06 single point with band energies (60 atoms, 18 k-points, bands at 6 k-points): 53 s on 32 vCPUs (Intel Xeon).", "r²SCAN single point, 2 runs (60 atoms): 8 s (18 k-points) and 24 s (72 k-points) on 16 vCPUs (Intel Xeon).", "r²SCAN single point with band energies, 2 runs (60 atoms, 18 k-points): 14 s (bands at 60 k-points) and 40 s (bands at 84 k-points) on 16 vCPUs.", "r²SCAN+SOC single point with band energies (60 atoms, 18 k-points, with a search for the band edges over many further k-points): 26 s on 16 vCPUs (AMD EPYC).", "Together these used 58 vCPU-minutes.", "Of these, the runs added for a study of the band edges with spin–orbit coupling (methods run: r²SCAN, r²SCAN+SOC) used 30 vCPU-minutes.", "A calculation may also rest on runs that weren't added for it."]}}